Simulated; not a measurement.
{"formula": "TiSb(PO4)3", "space_group": "R3c", "property": "spin–orbit splittings at the band edges", "method": {"name": "r²SCAN with spin–orbit coupling", "program": "dft", "known_error": "In our tests on 11 semiconductors with no atom heavier than tellurium, r²SCAN's split-off energies were typically 5% under the measured ones (in Carrier and Wei, arXiv:cond-mat/0403409), while its gaps are usually too narrow, and its spin splittings have had only one test against measurement (Sakano et al., arXiv:1205.3005)."}, "notes": ["The bands, and so the gap, were made self-consistent with spin–orbit coupling, with no atom moved.", "The remaining notes are on the crystal's structure and ground state.", "In a wide-gap oxide of Ti, V, Nb, Ta, Mo or W, the gap in r²SCAN is typically 0 to 15% below the measured edge of absorption, by our tests."], "values": {"r²SCAN_gap_without_the_coupling_eV": 3.37, "r²SCAN_gap_with_the_coupling_eV": 3.37, "valence_top_at": "Γ", "conduction_bottom_at": "Γ", "valence_spin_splitting_meV": 0, "valence_spin_splitting_coefficient_α_eV_Å": "under 0.05", "conduction_spin_splitting_meV": 0, "conduction_spin_splitting_coefficient_α_eV_Å": "under 0.05"}, "structure": {"cell": {"a": 8.542, "c": 21.921}, "sites": [["Ti", "6a", 0, 0, 0.0019], ["Sb", "6a", 0, 0, 0.2169], ["P", "18b", 0.0498, 0.3804, 0.277], ["O", "18b", 0.0246, 0.1951, 0.555], ["O", "18b", 0.0323, 0.1926, 0.2715], ["O", "18b", 0.1679, 0.4568, 0.3351], ["O", "18b", 0.1623, 0.4682, 0.6204]], "relaxed_in": "r²SCAN", "starting_structure": "a calculated one from the Materials Project"}, "ground_state": {"method": "r²SCAN", "program": "dft", "energy_above_hull_meV_per_atom": 0, "magnetic_order": "none"}, "notes_on_the_results": {"notes": ["Without the coupling, neither edge is a threefold level that lies clear of the other bands, so no split-off energy is given.", "Spins at the valence edge: the band's two branches lie within 1 meV of each other. Near Γ they have no splitting that is linear in k, or one with a coefficient under 0.05 eV Å.", "Spins at the conduction edge: the band's two branches lie within 1 meV of each other. Near Γ they have no splitting that is linear in k, or one with a coefficient under 0.05 eV Å. The fit gives about 0.033, which is too small to be resolved here."]}, "run_times": {"this_property": ["r²SCAN+SOC single point with band energies (34 atoms, 3×3×3 k-mesh, with a search for the band edges over many further k-points): 69 s on 16 vCPUs (AMD EPYC)."]}}